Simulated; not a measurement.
{"material": "TiB₂ on diamond(110)", "family": "contacts to diamond", "design": {"semiconductor": "diamond", "face": "(110)", "contact": "TiB2", "termination": null}, "name": "TiB₂ on diamond(110)", "semiconductor": "diamond", "semiconductor_face": "(110)", "contact": "TiB2", "contact_structure": "AlB₂ type", "contact_space_group": "P6/mmm", "spin": "none, so any magnetic order is left out", "terminating_element": null, "segregated_element": null, "method": "Periodic cells of alternating semiconductor and contact, each with two interfaces and its own orientation of the contact, which takes the strain. The learned potential PET-MAD chose each cell's endings and arrangement. Our DFT code then relaxed all but the semiconductor's middle in r²SCAN (PAW, 480 eV). A barrier joins r²SCAN's Fermi level to the bulk's HSE06 band edges through the electrostatic potential in that middle, with spin–orbit coupling in the valence edge. It and the interface energy are means of the cell's two interfaces. The interface energy is against the bulk semiconductor and the strained contact, whose strain energy is the learned potential's, at the chemical potentials given, which are in the middle of any range that is left free, and against the pure element for any added atoms. That with no reservoir has each cell at the potentials that favour it least, of those that the two crystals allow. A relaxation has settled once its forces are under 0.12 eV/Å and the next step promises under 0.03 eV, or once they are under 0.35 eV/Å and two steps have gained under 0.03 eV.", "check_against_measurements": {"summary": "This method failed its comparison with measurements on such contacts. Against published hole barriers of 38 contacts on bare or terminated diamond, it was 0.62 eV off (root mean square), and 0.31 eV too high on average. The difference between two contacts or terminations was 0.66 eV off, which ties with the 0.67 eV of predicting none. Compounds and interface energies are unchecked. That comparison came before terminated faces were made to keep their order, and a rerun of most of those cases was no better. The calculated gap is 5.30 eV, against a measured 5.47 (as quoted by Baumann and Nemanich, Journal of Applied Physics 83, 2072, 1998). So these values are this method's, and aren't known to be a real contact's.", "properties": {}}, "notes": ["with one cell, the barrier is that of the arrangement found, and another search could give a different one", "every interface is clean and at 0 K; the search lets the outer 3 to 4 Å of each crystal mix, which for a reactive metal can take up most or all of the contact, as that may be only 11 Å thick", "the search is short and can miss the lowest arrangement, and the barriers have no image lowering or band bending", "the k-mesh is shifted to leave out the zone's centre, so states at a band's very edge aren't sampled; a negative barrier means that the Fermi level lies in the band, and its size is rough", "VASP supplied the band edges' small steps from the k-mesh to the true extrema, and the spin–orbit shift"], "electron_barrier_eV": 4.47, "hole_barrier_eV": 0.83, "hse06_band_gap_eV": 5.3, "interface_energy_J_per_m2": 3.9, "interface_energy_with_no_reservoir_J_per_m2": 5.65, "values_are": "means over the cells", "cells_without_a_result": 0, "barrier_standard_error_eV": 0.14, "barrier_standard_error_is": "from the 0.14 eV by which such a contact's cells usually scatter", "chemical_potentials_against_the_elements_eV": {"C": 0.0, "Ti": -1.68, "B": -0.84}, "cells": [{"contact_face": "(0001)", "contact_strains_percent": [0.9, -3.9], "area_angstrom2": 53.8, "formula": "C144B56Ti35", "electron_barrier_eV": 4.47, "hole_barrier_eV": 0.83, "interface_energy_J_per_m2": 3.9, "k_mesh": [6, 4, 1], "largest_force_eV_per_angstrom": 0.248, "relaxation_settled": true, "thickest_mixed_layer_angstrom": 0.0, "contact_atoms": 91, "contact_atoms_over_3.6_angstrom_from_the_semiconductors": 57, "structure_from_the_learned_potential": {"lattice_angstrom": [[-5.035, 0.0, 0.0], [-2.518, -10.682, 0.0], [1.263, -3.322, 30.329]], "species": ["Ti", "Ti", "Ti", "Ti", "Ti", "Ti", "Ti", "B", "B", "B", "B", "B", "B", "B", "B", "B", "B", "B", "B", "B", "B", "Ti", "Ti", "Ti", "Ti", "Ti", "Ti", "Ti", "C", "C", "C", "C", "C", "C", "C", "C", "C", "C", "C", "C", "C", "C", "C", "C", "C", "C", "C", "C", "C", "C", "C", "C", "C", "C", "C", "C", "C", "C", "C", "C", "C", "C", "C", "C", "C", "C", "C", "C", "C", "C", "C", "C", "C", "C", "C", "C", "C", "C", "C", "C", "C", "C", "C", "C", "C", "C", "C", "C", "C", "C", "C", "C", "C", "C", "C", "C", "C", "C", "C", "C", "C", "C", "C", "C", "C", "C", "C", "C", "C", "C", "C", "C", "C", "C", "C", "C", "C", "C", "C", "C", "C", "C", "C", "C", "C", "C", "C", "C", "C", "C", "C", "C", "C", "C", "C", "C", "C", "C", "C", "C", "C", "C", "C", "C", "C", "C", "C", "C", "C", "C", "C", "C", "C", "C", "C", "C", "C", "C", "C", "C", "C", "C", "C", "C", "C", "C", "C", "C", "C", "C", "C", "C", "Ti", "Ti", "Ti", "Ti", "Ti", "Ti", "Ti", "B", "B", "B", "B", "B", "B", "B", "B", "B", "B", "B", "B", "B", "B", "Ti", "Ti", "Ti", "Ti", "Ti", "Ti", "Ti", "B", "B", "B", "B", "B", "B", "B", "B", "B", "B", "B", "B", "B", "B", "Ti", "Ti", "Ti", "Ti", "Ti", "Ti", "Ti", "B", "B", "B", "B", "B", "B", "B", "B", "B", "B", "B", "B", "B", "B"], "cartesian_positions_angstrom": [[-6.294, -9.305, -11.956], [-3.777, -7.777, -11.934], [-6.294, -6.244, -11.928], [-1.259, -0.152, -11.923], [-3.777, -1.672, -11.915], [-3.777, -4.716, -11.911], [-1.259, -3.197, -11.907], [-5.451, -7.784, -10.37], [-2.102, -7.784, -10.37], [-4.626, -0.128, -10.326], [-2.926, -0.128, -10.325], [-2.935, -9.302, -10.32], [-4.617, -9.302, -10.32], [-2.929, -6.252, -10.312], [-4.623, -6.252, -10.312], [-2.097, -4.732, -10.295], [-5.456, -4.732, -10.294], [-2.926, -3.181, -10.276], [-4.627, -3.181, -10.276], [-2.094, -1.666, -10.274], [-0.423, -1.666, -10.273], [-3.776, -7.783, -8.76], [-3.776, -4.663, -8.75], [-3.776, -1.541, -8.745], [-6.293, -9.246, -8.745], [-6.293, -6.383, -8.732], [-1.257, -0.175, -8.634], [-1.259, -3.349, -8.589], [-5.058, -8.05, -6.954], [-2.497, -8.054, -6.954], [-1.264, -1.769, -6.942], [-3.779, -8.917, -6.943], [-1.263, -5.273, -6.928], [-5.036, -4.44, -6.92], [-5.026, -0.923, -6.918], [-2.524, -4.44, -6.917], [-2.533, -0.918, -6.92], [-3.781, -5.305, -6.861], [-6.295, -8.893, -6.813], [-3.776, -1.767, -6.805], [-3.775, -9.803, -5.689], [-5.034, -7.105, -5.699], [-2.506, -7.11, -5.699], [-6.289, -6.223, -5.688], [-3.768, -6.247, -5.689], [-1.264, -2.669, -5.674], [-2.525, -3.547, -5.665], [-5.036, -10.672, -5.678], [-7.554, -10.678, -5.672], [-5.033, -3.544, -5.667], [-3.778, -2.683, -5.639], [-6.299, -9.811, -5.646], [-3.772, -8.898, -4.416], [-2.514, -8.011, -4.415], [-2.523, -4.454, -4.41], [-5.035, -8.014, -4.418], [-1.263, -5.347, -4.4], [-1.259, -1.775, -4.399], [-5.033, -4.454, -4.41], [-5.035, -0.892, -4.404], [-2.516, -0.886, -4.407], [-3.778, -5.353, -4.406], [-6.293, -8.913, -4.398], [-3.775, -1.779, -4.393], [0.0, 0.0, -3.147], [-1.259, -2.67, -3.147], [-2.518, -7.121, -3.147], [-3.777, -9.792, -3.147], [-2.518, 0.0, -3.147], [-3.777, -2.67, -3.147], [-5.036, -7.121, -3.147], [-6.294, -9.792, -3.147], [-5.036, -3.561, -3.147], [-6.294, -6.231, -3.147], [-2.518, -3.561, -3.147], [-3.777, -6.231, -3.147], [-6.294, -8.902, -1.888], [-5.036, -0.89, -1.888], [-1.259, -5.341, -1.888], [-2.518, -8.011, -1.888], [-3.777, -8.902, -1.888], [-2.518, -0.89, -1.888], [-3.777, -5.341, -1.888], [-5.036, -8.011, -1.888], [-3.777, -1.78, -1.888], [-5.036, -4.451, -1.888], [-1.259, -1.78, -1.888], [-2.518, -4.451, -1.888], [-5.036, -7.121, -0.629], [-6.294, -9.792, -0.629], [-5.036, -3.561, -0.629], [-6.294, -6.231, -0.629], [-2.518, -7.121, -0.629], [-3.777, -9.792, -0.629], [-2.518, -3.561, -0.629], [-3.777, -6.231, -0.629], [-2.518, 0.0, -0.629], [-3.777, -2.67, -0.629], [0.0, 0.0, -0.629], [-1.259, -2.67, -0.629], [-3.777, -5.341, 0.629], [-5.036, -8.011, 0.629], [-3.777, -1.78, 0.629], [-5.036, -4.451, 0.629], [-6.294, -5.341, 0.629], [-2.518, -8.011, 0.629], [-1.259, -1.78, 0.629], [-2.518, -4.451, 0.629], [-3.777, -8.902, 0.629], [-2.518, -0.89, 0.629], [-6.294, -8.902, 0.629], [-5.036, -0.89, 0.629], [-2.518, -3.561, 1.888], [-3.777, -6.231, 1.888], [-2.518, 0.0, 1.888], [-3.777, -2.67, 1.888], [-5.036, -3.561, 1.888], [-6.294, -6.231, 1.888], [0.0, 0.0, 1.888], [-1.259, -2.67, 1.888], [-2.518, -7.121, 1.888], [-3.777, -9.792, 1.888], [-5.036, -7.121, 1.888], [-6.294, -9.792, 1.888], [-1.259, -1.78, 3.147], [-2.518, -4.451, 3.147], [-3.777, -8.902, 3.147], [-2.518, -0.89, 3.147], [-3.777, -1.78, 3.147], [-5.036, -4.451, 3.147], [-6.294, -8.902, 3.147], [-5.036, -0.89, 3.147], [-1.259, -5.341, 3.147], [-2.518, -8.011, 3.147], [-3.777, -5.341, 3.147], [-5.036, -8.011, 3.147], [-5.033, -3.555, 4.386], [-7.554, -10.683, 4.385], [-5.032, -7.129, 4.405], [-2.515, -3.561, 4.404], [-3.769, -2.674, 4.399], [-1.262, -2.674, 4.4], [-6.293, -6.234, 4.412], [-3.77, -6.236, 4.407], [-5.035, -10.681, 4.418], [-3.776, -9.794, 4.416], [-2.513, -7.129, 4.409], [-6.296, -9.795, 4.419], [-5.031, -4.455, 5.636], [-5.023, -0.902, 5.63], [-1.251, -5.314, 5.664], [-3.782, -5.324, 5.664], [-1.242, -1.773, 5.667], [-3.776, -1.782, 5.666], [-2.519, -4.458, 5.671], [-5.024, -8.028, 5.687], [-3.761, -8.889, 5.697], [-2.514, -0.915, 5.69], [-2.508, -8.009, 5.69], [-6.291, -8.887, 5.7], [-5.035, -3.538, 6.801], [-2.515, -10.68, 6.81], [-5.035, -7.094, 6.859], [-3.781, -6.226, 6.913], [-6.29, -6.227, 6.909], [-1.251, -2.7, 6.913], [-3.783, -2.702, 6.915], [-2.513, -0.027, 6.943], [-2.518, -7.061, 6.927], [-2.516, -3.559, 6.94], [-3.753, -9.838, 6.949], [-6.311, -9.841, 6.948], [-2.516, -5.142, 8.585], [-2.515, -1.969, 8.633], [-2.515, -8.182, 8.725], [-5.033, -0.366, 8.741], [-5.034, -3.342, 8.744], [-5.034, -6.463, 8.75], [-5.033, -9.579, 8.76], [-1.68, -3.464, 10.27], [-3.352, -3.464, 10.27], [-5.884, -4.979, 10.271], [-4.183, -4.979, 10.272], [-1.678, -6.53, 10.289], [-3.354, -6.53, 10.29], [-5.881, -8.049, 10.307], [-4.186, -8.049, 10.308], [-3.357, -0.418, 10.317], [-1.674, -0.418, 10.317], [-4.183, -1.926, 10.321], [-0.848, -1.926, 10.321], [-3.359, -9.583, 10.364], [-6.708, -9.582, 10.364], [-2.515, -4.995, 11.906], [-5.033, -6.514, 11.911], [-5.033, -3.47, 11.913], [-2.515, -8.041, 11.927], [-2.515, -1.949, 11.922], [-5.033, -9.573, 11.934], [-5.033, -0.42, 11.954], [-1.67, -6.518, 13.547], [-4.188, -4.994, 13.542], [-1.671, -3.47, 13.543], [-6.706, -9.569, 13.559], [-4.188, -8.043, 13.55], [-4.188, -1.945, 13.551], [-1.672, -0.417, 13.554], [-3.36, -6.518, 13.547], [-5.878, -4.994, 13.542], [-3.36, -3.47, 13.543], [-3.36, -9.569, 13.559], [-5.877, -8.043, 13.55], [-0.842, -1.945, 13.551], [-3.358, -0.416, 13.554], [-2.514, -8.041, 15.168], [-5.032, -6.518, 15.164], [-2.514, -4.996, 15.163], [-5.032, -0.416, 15.164], [-5.032, -9.568, 15.165], [-5.032, -3.472, 15.16], [-2.514, -1.946, 15.161], [-1.67, -6.519, 16.784], [-4.188, -4.995, 16.781], [-1.669, -3.471, 16.773], [-6.706, -9.569, 16.778], [-4.187, -8.043, 16.781], [-4.189, -1.943, 16.771], [-1.67, -0.414, 16.769], [-3.359, -6.519, 16.784], [-5.876, -4.995, 16.781], [-3.359, -3.471, 16.773], [-3.358, -9.569, 16.778], [-5.877, -8.043, 16.781], [-0.84, -1.943, 16.771], [-3.359, -0.414, 16.769]]}, "structure_relaxed_in_r2scan": {"lattice_angstrom": [[-5.035, 0.0, 0.0], [-2.518, -10.682, 0.0], [1.26, -3.328, 30.414]], "species": ["Ti", "Ti", "Ti", "Ti", "Ti", "Ti", "Ti", "B", "B", "B", "B", "B", "B", "B", "B", "B", "B", "B", "B", "B", "B", "Ti", "Ti", "Ti", "Ti", "Ti", "Ti", "Ti", "C", "C", "C", "C", "C", "C", "C", "C", "C", "C", "C", "C", "C", "C", "C", "C", "C", "C", "C", "C", "C", "C", "C", "C", "C", "C", "C", "C", "C", "C", "C", "C", "C", "C", "C", "C", "C", "C", "C", "C", "C", "C", "C", "C", "C", "C", "C", "C", "C", "C", "C", "C", "C", "C", "C", "C", "C", "C", "C", "C", "C", "C", "C", "C", "C", "C", "C", "C", "C", "C", "C", "C", "C", "C", "C", "C", "C", "C", "C", "C", "C", "C", "C", "C", "C", "C", "C", "C", "C", "C", "C", "C", "C", "C", "C", "C", "C", "C", "C", "C", "C", "C", "C", "C", "C", "C", "C", "C", "C", "C", "C", "C", "C", "C", "C", "C", "C", "C", "C", "C", "C", "C", "C", "C", "C", "C", "C", "C", "C", "C", "C", "C", "C", "C", "C", "C", "C", "C", "C", "C", "C", "C", "C", "C", "Ti", "Ti", "Ti", "Ti", "Ti", "Ti", "Ti", "B", "B", "B", "B", "B", "B", "B", "B", "B", "B", "B", "B", "B", "B", "Ti", "Ti", "Ti", "Ti", "Ti", "Ti", "Ti", "B", "B", "B", "B", "B", "B", "B", "B", "B", "B", "B", "B", "B", "B", "Ti", "Ti", "Ti", "Ti", "Ti", "Ti", "Ti", "B", "B", "B", "B", "B", "B", "B", "B", "B", "B", "B", "B", "B", "B"], "cartesian_positions_angstrom": [[-6.295, -9.32, -11.965], [-3.778, -7.796, -11.958], [-6.295, -6.264, -11.957], [-1.26, -0.17, -11.955], [-3.778, -1.692, -11.951], [-3.778, -4.741, -11.946], [-1.26, -3.218, -11.946], [-5.451, -7.803, -10.362], [-2.104, -7.803, -10.362], [-4.624, -0.154, -10.342], [-2.93, -0.154, -10.342], [-2.934, -9.323, -10.314], [-4.621, -9.324, -10.314], [-2.929, -6.274, -10.313], [-4.626, -6.274, -10.313], [-2.099, -4.748, -10.32], [-5.456, -4.748, -10.319], [-2.926, -3.208, -10.31], [-4.629, -3.208, -10.309], [-2.1, -1.684, -10.306], [-0.419, -1.684, -10.306], [-3.778, -7.784, -8.75], [-3.778, -4.681, -8.788], [-3.777, -1.615, -8.771], [-6.295, -9.277, -8.745], [-6.294, -6.361, -8.729], [-1.259, -0.22, -8.672], [-1.26, -3.316, -8.664], [-5.058, -8.046, -6.914], [-2.497, -8.049, -6.914], [-1.263, -1.725, -6.948], [-3.778, -8.896, -6.914], [-1.261, -5.326, -6.884], [-5.05, -4.474, -6.923], [-5.028, -0.907, -6.874], [-2.506, -4.472, -6.924], [-2.53, -0.902, -6.874], [-3.777, -5.322, -6.864], [-6.295, -8.888, -6.794], [-3.777, -1.753, -6.819], [-3.78, -9.796, -5.672], [-5.042, -7.103, -5.68], [-2.515, -7.107, -5.679], [-6.299, -6.23, -5.663], [-3.778, -6.241, -5.685], [-1.262, -2.677, -5.686], [-2.523, -3.548, -5.687], [-5.04, -10.665, -5.664], [-7.554, -10.663, -5.667], [-5.037, -3.549, -5.686], [-3.78, -2.684, -5.655], [-6.296, -9.803, -5.632], [-3.771, -8.893, -4.409], [-2.514, -8.009, -4.409], [-2.527, -4.451, -4.414], [-5.03, -8.01, -4.412], [-1.269, -5.338, -4.402], [-1.256, -1.78, -4.416], [-5.045, -4.452, -4.414], [-5.036, -0.892, -4.407], [-2.514, -0.895, -4.405], [-3.785, -5.338, -4.406], [-6.29, -8.9, -4.389], [-3.777, -1.783, -4.395], [0.0, 0.0, -3.147], [-1.259, -2.67, -3.147], [-2.518, -7.121, -3.147], [-3.777, -9.792, -3.147], [-2.518, 0.0, -3.147], [-3.777, -2.67, -3.147], [-5.036, -7.121, -3.147], [-6.294, -9.792, -3.147], [-5.036, -3.561, -3.147], [-6.294, -6.231, -3.147], [-2.518, -3.561, -3.147], [-3.777, -6.231, -3.147], [-6.294, -8.902, -1.888], [-5.036, -0.89, -1.888], [-1.259, -5.341, -1.888], [-2.518, -8.011, -1.888], [-3.777, -8.902, -1.888], [-2.518, -0.89, -1.888], [-3.777, -5.341, -1.888], [-5.036, -8.011, -1.888], [-3.777, -1.78, -1.888], [-5.036, -4.451, -1.888], [-1.259, -1.78, -1.888], [-2.518, -4.451, -1.888], [-5.036, -7.121, -0.629], [-6.294, -9.792, -0.629], [-5.036, -3.561, -0.629], [-6.294, -6.231, -0.629], [-2.518, -7.121, -0.629], [-3.777, -9.792, -0.629], [-2.518, -3.561, -0.629], [-3.777, -6.231, -0.629], [-2.518, 0.0, -0.629], [-3.777, -2.67, -0.629], [0.0, 0.0, -0.629], [-1.259, -2.67, -0.629], [-3.777, -5.341, 0.629], [-5.036, -8.011, 0.629], [-3.777, -1.78, 0.629], [-5.036, -4.451, 0.629], [-6.294, -5.341, 0.629], [-2.518, -8.011, 0.629], [-1.259, -1.78, 0.629], [-2.518, -4.451, 0.629], [-3.777, -8.902, 0.629], [-2.518, -0.89, 0.629], [-6.294, -8.902, 0.629], [-5.036, -0.89, 0.629], [-2.518, -3.561, 1.888], [-3.777, -6.231, 1.888], [-2.518, 0.0, 1.888], [-3.777, -2.67, 1.888], [-5.036, -3.561, 1.888], [-6.294, -6.231, 1.888], [0.0, 0.0, 1.888], [-1.259, -2.67, 1.888], [-2.518, -7.121, 1.888], [-3.777, -9.792, 1.888], [-5.036, -7.121, 1.888], [-6.294, -9.792, 1.888], [-1.259, -1.78, 3.147], [-2.518, -4.451, 3.147], [-3.777, -8.902, 3.147], [-2.518, -0.89, 3.147], [-3.777, -1.78, 3.147], [-5.036, -4.451, 3.147], [-6.294, -8.902, 3.147], [-5.036, -0.89, 3.147], [-1.259, -5.341, 3.147], [-2.518, -8.011, 3.147], [-3.777, -5.341, 3.147], [-5.036, -8.011, 3.147], [-5.031, -3.567, 4.4], [-7.549, -10.682, 4.391], [-5.031, -7.116, 4.406], [-2.518, -3.558, 4.415], [-3.774, -2.67, 4.406], [-1.258, -2.676, 4.404], [-6.297, -6.233, 4.414], [-3.768, -6.23, 4.414], [-5.031, -10.676, 4.413], [-3.772, -9.79, 4.41], [-2.515, -7.126, 4.407], [-6.29, -9.79, 4.412], [-5.033, -4.466, 5.66], [-5.035, -0.902, 5.637], [-1.254, -5.332, 5.69], [-3.776, -5.331, 5.69], [-1.256, -1.769, 5.67], [-3.78, -1.768, 5.674], [-2.515, -4.458, 5.684], [-5.033, -8.02, 5.688], [-3.772, -8.889, 5.684], [-2.518, -0.899, 5.676], [-2.516, -8.016, 5.668], [-6.294, -8.887, 5.684], [-5.035, -3.536, 6.824], [-2.517, -10.669, 6.801], [-5.033, -7.104, 6.868], [-3.766, -6.252, 6.926], [-6.304, -6.255, 6.925], [-1.25, -2.692, 6.879], [-3.786, -2.689, 6.881], [-2.516, -0.003, 6.92], [-2.518, -7.105, 6.894], [-2.519, -3.512, 6.95], [-3.756, -9.833, 6.919], [-6.312, -9.831, 6.919], [-2.516, -5.122, 8.662], [-2.516, -2.02, 8.68], [-2.516, -8.168, 8.735], [-5.035, -0.4, 8.749], [-5.034, -3.417, 8.775], [-5.035, -6.483, 8.793], [-5.035, -9.584, 8.757], [-1.676, -3.487, 10.311], [-3.357, -3.487, 10.31], [-5.886, -5.01, 10.315], [-4.183, -5.01, 10.316], [-1.678, -6.55, 10.322], [-3.356, -6.55, 10.322], [-5.883, -8.076, 10.318], [-4.186, -8.077, 10.318], [-3.36, -0.444, 10.32], [-1.673, -0.444, 10.319], [-4.187, -1.957, 10.348], [-0.846, -1.957, 10.347], [-3.362, -9.606, 10.367], [-6.708, -9.606, 10.367], [-2.517, -5.022, 11.951], [-5.035, -6.543, 11.951], [-5.035, -3.494, 11.956], [-2.517, -8.065, 11.962], [-2.517, -1.972, 11.96], [-5.035, -9.598, 11.963], [-5.035, -0.441, 11.971], [-1.671, -6.545, 13.583], [-4.189, -5.019, 13.581], [-1.672, -3.495, 13.585], [-6.707, -9.597, 13.589], [-4.19, -8.07, 13.586], [-4.189, -1.969, 13.584], [-1.672, -0.441, 13.59], [-3.362, -6.545, 13.582], [-5.88, -5.019, 13.581], [-3.362, -3.495, 13.585], [-3.362, -9.597, 13.589], [-5.88, -8.07, 13.587], [-0.844, -1.969, 13.585], [-3.362, -0.442, 13.589], [-2.517, -8.069, 15.212], [-5.034, -6.543, 15.209], [-2.517, -5.02, 15.211], [-5.035, -0.442, 15.21], [-5.035, -9.597, 15.209], [-5.035, -3.496, 15.208], [-2.517, -1.968, 15.208], [-1.672, -6.544, 16.838], [-4.19, -5.02, 16.834], [-1.672, -3.495, 16.834], [-6.707, -9.596, 16.833], [-4.19, -8.071, 16.837], [-4.19, -1.968, 16.83], [-1.672, -0.441, 16.832], [-3.362, -6.544, 16.837], [-5.88, -5.02, 16.834], [-3.362, -3.494, 16.834], [-3.362, -9.596, 16.833], [-5.88, -8.071, 16.838], [-0.844, -1.968, 16.83], [-3.362, -0.442, 16.832]]}}], "notes_on_the_results": {"notes": ["the search could add or remove atoms at the chemical potentials given, as if from a reservoir, and the interface energy includes what that gained; had the two crystals been their only source, with pure elements left over, the same cells would give 5.65 J/m², or less if those elements reacted in turn"]}, "run_times": ["structure search with the learned potential PET-MAD, 6 runs (159 to 266 atoms): 1,148 to 1,802 s each on 16 vCPUs (AMD EPYC).", "r²SCAN relaxation in our DFT code (235 atoms): 531 s on 16 vCPUs (AMD EPYC).", "r²SCAN single point in our DFT code (235 atoms): 717 s on 16 vCPUs (AMD EPYC)."]}